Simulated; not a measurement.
{"formula": "Mg2ZrZn", "space_group": "P4mm", "property": "relaxed structure and formation energy", "method": {"name": "r²SCAN", "program": "dft", "known_error": "On alloys and other crystals with few anions or none in our tests, it missed measured formation enthalpies by 0.05 eV per atom and volumes by 1.5% on average. Its competing phases and elements may have used any of our builds. Put on one zero, their energies agreed within 0.13 meV per atom in nine of ten, but about one magnetic run in fifty ended in another state."}, "notes": ["A learned potential took the relaxation's first steps, and DFT finished it. No distortion of lower symmetry was looked for, except any that an order of spins or orbitals brings, so the crystal may be unstable against one.", "The hull is built from a list of measured and predicted phases of these elements, in the same method. Most of those were relaxed by a learned potential and then loosely by DFT, which in a few left the potential's cell as it was.", "In our tests the cohesive energies of 22 transition metals missed by 0.4 eV per atom on average, and a compound carries its elements' errors in proportion.", "The states at the Fermi level are averaged over about 0.1 eV.", "A label such as Mg1 counts that element's sites, in the structure's order.", "The formation energy is relative to hcp Mg, ω-Zr (lower in r²SCAN than its usual form) and hcp Zn.", "Our list of phases has no other structure of this formula, so none was compared."], "values": {"formation_energy_eV_per_atom": -0.118, "energy_above_hull_meV_per_atom": 43, "cohesive_energy_eV_per_atom": 2.76, "band_gap_eV": 0.0, "states_at_fermi_level_per_eV_per_atom": 0.49, "unenhanced_sommerfeld_coefficient_mJ_per_K2_per_mol_of_atoms": 1.16, "density_g_per_cm3": 4.24, "volume_Å3_per_atom": 20.1, "magnetic_order": "none", "list_of_orders": [{"order": "parallel spins", "energy_meV_per_magnetic_atom": -2.0}, {"order": "no moments", "energy_meV_per_magnetic_atom": 0}], "dimensions_of_bonding": 3, "is_polar": true, "nearest_neighbours_Å": {"Mg–Zn": 2.82, "Zr–Zn": 2.87, "Mg–Mg": 3.13}, "neighbours": {"Mg1": "4 Zn at 2.82 Å and 8 Mg (4 at 3.13 and 4 at 3.18 Å)", "Mg2": "8 Mg (4 at 3.13 and 4 at 3.18 Å) and 4 Zr at 3.23 Å [cuboctahedron]", "Zr": "4 Zn at 2.87 Å, 4 Zr at 3.13 Å and 4 Mg at 3.23 Å", "Zn": "4 Mg at 2.82 Å, 4 Zr at 2.87 Å and 4 Zn at 3.13 Å [cuboctahedron]"}, "lowest_mixture_of_other_formulas": [{"formula": "ZrZn", "space_group": "Pm-3m", "share_of_atoms": 0.5, "formation_energy_eV_per_atom": -0.322, "structure_is_from": "the Materials Project"}, {"formula": "Mg", "share_of_atoms": 0.5}], "energy_above_that_mixture_meV_per_atom": 43}, "structure": {"cell": {"a": 3.128, "c": 8.218}, "sites": [["Mg", "1a", 0, 0, 0], ["Mg", "1b", 0.5, 0.5, 0.2789], ["Zr", "1a", 0, 0, 0.5652], ["Zn", "1b", 0.5, 0.5, 0.7873]], "relaxed_in": "r²SCAN", "before_relaxation": {"source": "a calculated one from the Alexandria database", "space_group": "P4mm", "cell": {"a": 3.145, "c": 8.22}, "sites": [["Mg", "1a", 0, 0, 0], ["Mg", "1b", 0.5, 0.5, 0.2772], ["Zr", "1a", 0, 0, 0.5584], ["Zn", "1b", 0.5, 0.5, 0.7844]]}}, "notes_on_the_results": {"notes": ["This is the lowest state found from seven collinear starts. The list's distances and energies, per Zr, are from rougher runs with fewer k-points, on the structure relaxed from parallel spins. With the two compared states relaxed and with the full k-points, the lowest of them loses its moments."]}, "run_times": {"relaxation_and_ground_state": ["The learned potential PET-MAD, first guess at the structure, which DFT may not use (4 atoms): 12 s on 4 vCPUs (AMD EPYC).", "r²SCAN single point, 11 runs: from 4 s (4 atoms, 100 k-points, spin-polarised) to 20 s (8 atoms, 256 k-points, spin-polarised, light settings) on 4 vCPUs (AMD EPYC), summing to 2.1 min.", "r²SCAN relaxation, 2 runs (4 atoms, 432 k-points, spin-polarised, 5 steps): 22 to 31 s each on 4 vCPUs (AMD EPYC).", "r²SCAN relaxation, 3 runs (4 atoms, 2,700 k-points, 6 steps): from 17 s to 27 s (spin-polarised) on 16 vCPUs (AMD EPYC), summing to 69 s.", "r²SCAN single point with band energies (4 atoms, 588 k-points, bands at 256 k-points): 15 s on 4 vCPUs (AMD EPYC).", "Together these used 32 vCPU-minutes."]}}